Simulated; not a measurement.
{"formula": "Na2TiSb2S6", "space_group": "C2/m", "property": "Mössbauer parameters", "of": {"nucleus": "121Sb"}, "method": {"name": "r²SCAN", "program": "dft", "known_error": "In our tests its isomer shifts missed 16 measured ones by 0.5 mm/s on average, and its quadrupole couplings missed 83 measured ones of various elements, three of them Sb's, by 10% in the median."}, "notes": ["The parameters are for atoms at rest. Velocities are for the γ ray of 37.13 keV. The coupling is eQVzz, for the ground level's tabulated quadrupole moment Q of −543 mb (Stone, IAEA, INDC(NDS)-0833, 2021).", "The isomer shift is against InSb, from the density at the nucleus by a straight line that is fitted to the measured shifts of 16 sites. In our tests that line put InSb itself at +0.47 mm/s, and not at zero. How well it ranks similar crystals hasn't been tested.", "Spin–orbit coupling is left out, which can move the gradients at and beside Sb. In our tests it moved some heavy elements' by next to nothing, and Bi's in Bi₂Se₃ by over half."], "caution": "The crystal's structure or ground state is in some doubt; see the notes after the results.", "structure": {"cell": {"a": 6.706, "b": 11.357, "c": 7.027, "beta": 109.21}, "sites": [["Na", "4g", 0, 0.1722, 0], ["Ti", "2c", 0, 0, 0.5], ["Sb", "4h", 0, 0.3313, 0.5], ["S", "4i", 0.2231, 0, 0.2872], ["S", "8j", 0.2276, 0.1554, 0.7151]], "relaxed_in": "r²SCAN", "starting_structure": "a calculated one from the Alexandria database"}, "values": {"sites": {"Sb": {"isomer_shift_mm_per_s": -7.82, "quadrupole_coupling_mm_per_s": -1.74, "Vzz_1e21_V_per_m2": 3.96, "asymmetry": 0.18, "Vzz_axis": "towards a neighbouring S"}}}, "ground_state": {"method": "r²SCAN", "program": "dft", "energy_above_hull_meV_per_atom": 35, "magnetic_order": "none"}, "notes_on_the_results": {"notes": ["By Löwdin's projections, Sb's valence shell holds 1.89 s and 2.26 p electrons, of which the p orbital along the axis of Vzz holds 0.74 electrons, and the two across it 0.76 each on average. These counts move charge from anions to cations, so they compare only between sites with like neighbours, and to about 0.03 electron. In our tests an imbalance of under 0.2 electron followed the gradient poorly. In a few test crystals an s electron was worth about −19 mm/s of shift, and a p electron +1.", "The remaining notes are on the crystal's structure and ground state.", "Without spin–orbit coupling, a narrow gap in r²SCAN of a compound of Sb, Te, Hg or Tl can be too wide as well as too narrow."]}, "run_times": {"this_property": ["r²SCAN single point with electric field gradients (11 atoms, 180 k-points): 33 s on 4 vCPUs (Intel Xeon).", "r²SCAN single point (11 atoms, 180 k-points): 41 s on 4 vCPUs (Intel Xeon).", "Together these used 4.9 vCPU-minutes."]}}